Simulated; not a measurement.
{"formula": "ScHfCuZn", "space_group": "P4mm", "property": "Bader charges", "method": {"name": "r²SCAN, with Bader's analysis of the density", "program": "our DFT code", "known_error": "In our tests on over 100 crystals, our DFT code's and VASP's mean charges of an element differed by 0.01 e in the median, and by about 0.3 e at most, in perchlorates, where our DFT code's match a calculation with all the electrons."}, "notes": ["A Bader charge is not an oxidation state: in a salt it's usually smaller, and in an alloy it also counts how the atoms share the space.", "Our own script averages the atoms' charges, and gives any maximum of the density on a bond between two like atoms of a non-metal or metalloid to those atoms.", "Electrons between the atoms, as in an electride, count as an atom's unless the density has a maximum there.", "The values leave out spin–orbit coupling."], "structure": {"cell": {"a": 3.231, "c": 6.697}, "sites": [["Sc", "1a", 0, 0, 0], ["Hf", "1a", 0, 0, 0.4842], ["Cu", "1b", 0.5, 0.5, 0.2471], ["Zn", "1b", 0.5, 0.5, 0.7384]], "relaxed_in": "r²SCAN", "starting_structure": "a calculated one from the Alexandria database"}, "values": {"mean_charges_e": {"Sc": 1.48, "Hf": 1.23, "Cu": -1.43, "Zn": -1.28}, "mean_basin_volumes_Å3": {"Sc": 11.8, "Hf": 16.1, "Cu": 20.5, "Zn": 21.5}}, "ground_state": {"method": "r²SCAN", "program": "our DFT code", "energy_above_hull_meV_per_atom": 59, "magnetic_order": "none"}, "run_times": {"this_property": ["Our DFT code, r²SCAN single point with Bader charges (4 atoms, 3,072 k-points): 40 s on 4 vCPUs (AMD EPYC)."]}}